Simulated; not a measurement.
{"material": "amorphous SiO₂/largely crystalline HfO₂ with an oxide layer of 75% Ta and 25% Al", "family": "dipole layers between amorphous silica and largely crystalline hafnia", "design": {"dopant": "Al", "codopant": "Ta", "share": 75}, "added_cations_1e14_per_cm2": {"Al": 1.81, "Ta": 5.44}, "method": "Learned potentials made this structure. NEP89 quenched the two films, and PET-MAD relaxed them, and then, with every mass set to 25 u, melted the middle of the stack at 5000 K, held it at 3200 K for 4.5 ps, cooled it to 1400 K in 9 ps and then to 100 K, and relaxed it. r²SCAN at 500 eV (PAW, Γ point, dipole correction) then relaxed it for up to 12 steps, towards 0.12 eV/Å. Atoms tagged 0 stayed where the potentials put them, and those tagged 2 moved as one body. The undoped stacks' and crystalline oxides' values were calculated beforehand in the DFT code, with the same PAW files. A threshold shift is the vacuum step of a blank, which is the same stack with a layer of HfO₂, less this stack's.", "check_against_measurements": "This method missed its check: for six elements, differences between mean shifts were 0.32 V off, where 0.25 was allowed and predicting no change gives 0.44. That supports a large change's direction, and not its size. The other quantities are unchecked. Measured with Al alone, in other stacks: +40 mV for each 10¹⁴/cm² (Suarez-Segovia et al., IEEE Electron Device Letters), and +0.12 V for 0.56 nm of its oxide (Zheng et al., IEEE Transactions on Electron Devices, 2022).", "limits": "There is no silicon channel, gate metal or fixed charge, and the layer was put at the interface by hand. The potentials have no explicit long-range electrostatics. PET-MAD's energies favour large dipoles more than r²SCAN's do, so it probably exaggerates differences between layers. The slab's free faces can set its gap. The melt's height is fixed by an assumed volume for each oxide, which the added thickness mostly repeats.", "note": "This is one small glass. Its step scatters from glass to glass by 0.6 to 1.2 V, depending on the layer, so only the mean of many is a prediction. A state's shares are as the DFT code divides it among the atoms, and another division would give other shares.", "zero_of_the_shifts": "The blank only adds HfO₂ to HfO₂, which should shift nothing, yet its vacuum step lies 0.26 ± 0.05 V from that of the stack with no layer, for an unknown cause. So the zero of these shifts is unsure by about that much, and those from the blank were mostly more negative than the measured ones.", "threshold_shift_of_all_cells_V": {"mean": 0.017, "standard_error": 0.079, "cells": 126, "mean_from_the_stack_with_no_layer": 0.278}, "r2SCAN": {"vacuum_step_hafnia_less_silica_eV": -0.993, "slab_gap_eV": 3.764, "highest_filled_state_shares": {"Si": 0.0, "O": 0.94, "Hf": 0.04, "Al": 0.02, "Ta": 0.0}, "lowest_empty_state_shares": {"Si": 0.01, "O": 0.33, "Hf": 0.03, "Al": 0.0, "Ta": 0.63}, "threshold_shift_V": -1.089, "largest_force_left_eV_per_angstrom": 0.111, "dopants": {"Al": {"effective_coordination_number": 3.83, "oxygen_bond_angstrom": 1.782, "share_of_its_oxygens_on_Si": 0.38, "share_of_its_oxygens_on_Hf": 0.38}, "Ta": {"effective_coordination_number": 4.97, "oxygen_bond_angstrom": 1.93, "share_of_its_oxygens_on_Si": 0.29, "share_of_its_oxygens_on_Hf": 0.42}}, "Si_O_Si_bridges": 44, "oxygens_on_one_Si": 9, "O_O_bonds": 0}, "structure_from_the_learned_potentials": {"cell_angstrom": [10.5, 10.5, 29.0], "elements": "Si Si Si O O Si O Si O O O O O Si O Si O Si O O O Si O O Si O O O O O Si Si Si O Si Si O Si O O O O Si O Si O O O O O Si Si O O O Si Si O O O Si O O Si O O O O O O O O Hf O O O Hf O O O O O O O O O O O Hf Hf O O O O Hf O Hf Hf Hf Hf Hf O O O O Hf O Hf O Hf Hf O O O O Hf O O Hf O Hf Hf Hf O O Hf Hf O Hf Hf O O O O Hf O O O O O O O O O Al Ta O O O O O O O O O Ta Ta O O O O Ta Ta O O O O O Al Ta", "tags": "10000010011110101010001000001111110011000001101000111111111011110110100012221221221222211111122111212121121212221121112221122111221221211122122111111111111111111111111111", "positions_angstrom": [[4.367, 6.404, 11.766], [4.351, 6.326, 8.712], [2.448, 8.462, 7.863], [2.838, 4.144, 6.023], [7.627, 9.33, 5.165], [5.653, 1.527, 7.612], [5.175, 0.746, 8.935], [7.677, 0.293, 5.859], [6.146, 0.677, 6.293], [0.995, 4.385, 13.013], [8.026, 7.199, 12.753], [3.872, 6.475, 10.232], [8.32, 10.135, 11.427], [7.079, 5.138, 5.965], [7.47, 2.507, 11.118], [1.261, 4.443, 6.273], [1.682, 4.591, 10.545], [0.442, 7.311, 6.214], [4.478, 9.295, 10.658], [1.574, 8.473, 6.479], [0.241, 3.421, 5.471], [9.214, 2.897, 5.788], [8.284, 4.848, 11.776], [8.537, 1.519, 5.129], [8.112, 7.9, 5.795], [5.745, 7.101, 8.553], [7.882, 7.853, 7.416], [10.353, 6.924, 7.664], [9.69, 3.775, 9.808], [0.472, 10.421, 11.154], [0.046, 7.596, 9.137], [9.581, 10.196, 10.373], [7.53, 6.253, 11.542], [10.472, 6.209, 9.933], [7.291, 6.694, 8.405], [4.309, 4.074, 6.701], [1.517, 6.89, 12.313], [8.071, 7.145, 14.42], [3.362, 9.729, 8.211], [4.557, 2.524, 7.014], [8.149, 4.062, 5.404], [8.451, 0.153, 7.277], [8.473, 1.536, 8.146], [9.542, 8.768, 9.624], [3.976, 10.376, 9.549], [7.405, 5.312, 7.557], [1.474, 8.343, 9.154], [3.285, 7.091, 7.777], [7.002, 2.208, 8.215], [9.685, 7.836, 5.361], [4.368, 9.551, 12.327], [8.806, 3.482, 11.137], [7.802, 6.642, 9.958], [3.467, 5.229, 12.415], [9.714, 2.604, 12.134], [0.586, 2.834, 12.967], [1.926, 0.553, 11.513], [9.221, 1.013, 9.492], [8.279, 9.792, 17.626], [4.376, 4.826, 8.136], [1.863, 5.334, 12.026], [5.934, 6.093, 11.759], [5.514, 0.432, 12.082], [0.484, 4.725, 9.444], [0.984, 4.418, 7.892], [2.816, 0.814, 10.188], [2.359, 9.06, 14.913], [9.368, 2.627, 7.386], [1.738, 1.942, 12.29], [7.318, 6.586, 5.231], [1.026, 5.926, 5.635], [5.529, 4.662, 5.776], [1.448, 9.755, 19.766], [3.833, 6.317, 22.049], [6.32, 1.071, 23.808], [3.833, 9.817, 22.05], [6.638, 2.86, 19.749], [6.363, 6.318, 21.851], [1.116, 6.313, 21.872], [5.284, 4.609, 20.043], [6.319, 4.569, 23.805], [3.521, 1.064, 23.869], [5.21, 1.055, 20.188], [8.76, 8.065, 23.871], [1.075, 4.564, 23.828], [6.32, 8.074, 23.801], [9.09, 2.81, 22.056], [10.23, 9.974, 15.225], [6.511, 9.833, 19.749], [4.03, 8.002, 18.516], [4.67, 4.905, 16.486], [8.356, 6.373, 18.222], [9.482, 6.449, 14.874], [6.362, 9.824, 21.847], [2.372, 6.315, 23.452], [3.875, 0.702, 16.33], [1.551, 6.212, 19.767], [9.27, 4.546, 18.574], [10.207, 1.062, 22.351], [9.243, 1.098, 18.549], [7.613, 9.816, 23.436], [4.632, 7.964, 16.332], [1.117, 9.816, 21.87], [1.56, 4.279, 16.11], [0.014, 4.538, 20.232], [2.372, 2.813, 23.451], [2.844, 2.853, 18.176], [10.204, 4.562, 22.354], [7.802, 8.26, 19.802], [7.613, 6.315, 23.438], [2.372, 9.815, 23.452], [9.089, 9.813, 22.055], [2.572, 8.057, 20.041], [2.56, 0.953, 19.797], [6.364, 2.814, 21.849], [1.507, 2.791, 19.801], [5.198, 9.824, 18.19], [7.734, 0.916, 19.873], [7.612, 2.812, 23.437], [3.52, 8.065, 23.868], [4.951, 4.567, 22.332], [4.077, 4.468, 18.285], [6.806, 6.401, 19.745], [1.117, 2.809, 21.869], [3.835, 2.816, 22.052], [9.378, 8.134, 18.378], [4.033, 1.176, 18.341], [2.567, 4.507, 20.043], [4.95, 8.068, 22.33], [4.952, 1.067, 22.331], [2.797, 10.055, 12.452], [1.076, 8.066, 23.829], [8.759, 4.562, 23.869], [0.4, 5.9, 18.102], [10.206, 8.065, 22.354], [7.78, 4.649, 20.034], [5.361, 2.697, 18.212], [0.135, 9.964, 18.237], [1.076, 1.066, 23.828], [8.762, 1.061, 23.87], [0.152, 2.762, 18.289], [9.09, 6.314, 22.059], [3.519, 4.566, 23.866], [5.25, 8.072, 20.208], [5.553, 6.365, 16.303], [0.438, 2.812, 16.25], [3.992, 7.783, 12.645], [0.287, 7.921, 16.759], [7.885, 0.965, 13.918], [0.226, 2.357, 14.434], [8.14, 2.851, 18.405], [1.364, 1.107, 16.523], [3.026, 6.28, 18.286], [8.031, 8.692, 14.907], [9.178, 1.498, 16.477], [4.884, 9.794, 15.744], [1.259, 9.706, 16.302], [2.583, 9.424, 17.898], [0.005, 1.069, 20.238], [6.791, 6.438, 15.092], [9.628, 4.332, 16.478], [8.395, 10.459, 15.607], [7.264, 0.958, 12.192], [5.684, 6.615, 18.12], [1.822, 6.548, 14.961], [4.915, 9.588, 13.9], [0.005, 8.015, 20.07], [6.488, 0.15, 15.948], [2.326, 7.675, 13.706], [0.433, 5.997, 16.043]]}, "structure_after_r2SCAN": {"cell_angstrom": [10.5, 10.5, 29.0], "elements": "Si Si Si O O Si O Si O O O O O Si O Si O Si O O O Si O O Si O O O O O Si Si Si O Si Si O Si O O O O Si O Si O O O O O Si Si O O O Si Si O O O Si O O Si O O O O O O O O Hf O O O Hf O O O O O O O O O O O Hf Hf O O O O Hf O Hf Hf Hf Hf Hf O O O O Hf O Hf O Hf Hf O O O O Hf O O Hf O Hf Hf Hf O O Hf Hf O Hf Hf O O O O Hf O O O O O O O O O Al Ta O O O O O O O O O Ta Ta O O O O Ta Ta O O O O O Al Ta", "tags": "10000010011110101010001000001111110011000001101000111111111011110110100012221221221222211111122111212121121212221121112221122111221221211122122111111111111111111111111111", "positions_angstrom": [[4.336, 6.32, 11.739], [4.351, 6.326, 8.712], [2.448, 8.462, 7.863], [2.838, 4.144, 6.023], [7.627, 9.33, 5.165], [5.653, 1.527, 7.612], [5.196, 0.719, 8.926], [7.677, 0.293, 5.859], [6.146, 0.677, 6.293], [0.948, 4.291, 13.008], [8.041, 7.128, 12.723], [3.834, 6.424, 10.215], [8.312, 10.096, 11.378], [7.079, 5.138, 5.965], [7.427, 2.442, 11.078], [1.261, 4.443, 6.273], [1.625, 4.491, 10.537], [0.442, 7.311, 6.214], [4.482, 9.238, 10.637], [1.574, 8.473, 6.479], [0.241, 3.421, 5.471], [9.214, 2.897, 5.788], [8.232, 4.775, 11.763], [8.537, 1.519, 5.129], [8.112, 7.9, 5.795], [5.745, 7.101, 8.553], [7.882, 7.853, 7.416], [10.353, 6.924, 7.664], [9.618, 3.774, 9.762], [0.489, 10.379, 11.126], [0.058, 7.576, 9.14], [9.589, 10.177, 10.353], [7.514, 6.195, 11.519], [10.477, 6.187, 9.928], [7.291, 6.694, 8.405], [4.309, 4.074, 6.701], [1.482, 6.775, 12.288], [8.105, 6.964, 14.379], [3.362, 9.729, 8.211], [4.557, 2.524, 7.014], [8.149, 4.062, 5.404], [8.451, 0.153, 7.277], [8.473, 1.536, 8.146], [9.549, 8.757, 9.587], [4.001, 10.348, 9.546], [7.405, 5.312, 7.557], [1.486, 8.322, 9.159], [3.285, 7.091, 7.777], [7.002, 2.208, 8.215], [9.685, 7.836, 5.361], [4.364, 9.483, 12.309], [8.752, 3.426, 11.092], [7.806, 6.613, 9.95], [3.447, 5.125, 12.375], [9.692, 2.536, 12.047], [0.55, 2.74, 12.904], [1.944, 0.514, 11.489], [9.251, 1.003, 9.472], [8.288, 9.623, 17.604], [4.376, 4.826, 8.136], [1.831, 5.224, 12.015], [5.912, 6.057, 11.717], [5.513, 0.361, 12.07], [0.444, 4.692, 9.434], [0.984, 4.418, 7.892], [2.845, 0.788, 10.176], [2.376, 8.863, 14.824], [9.368, 2.627, 7.386], [1.747, 1.918, 12.226], [7.318, 6.586, 5.231], [1.026, 5.926, 5.635], [5.529, 4.662, 5.776], [1.542, 9.506, 19.647], [3.959, 6.084, 21.929], [6.446, 0.838, 23.688], [3.959, 9.583, 21.931], [6.738, 2.644, 19.642], [6.489, 6.084, 21.732], [1.242, 6.08, 21.753], [5.399, 4.397, 19.926], [6.445, 4.335, 23.686], [3.647, 0.83, 23.749], [5.313, 0.819, 20.06], [8.886, 7.832, 23.752], [1.201, 4.33, 23.709], [6.446, 7.84, 23.682], [9.216, 2.577, 21.937], [10.23, 9.72, 15.159], [6.618, 9.617, 19.613], [4.118, 7.764, 18.407], [4.728, 4.668, 16.365], [8.486, 6.161, 18.138], [9.527, 6.276, 14.792], [6.488, 9.591, 21.728], [2.498, 6.081, 23.332], [3.916, 0.489, 16.242], [1.663, 5.973, 19.653], [9.375, 4.321, 18.472], [10.333, 0.829, 22.232], [9.324, 0.891, 18.479], [7.739, 9.582, 23.316], [4.689, 7.732, 16.219], [1.243, 9.582, 21.751], [1.61, 4.011, 15.942], [0.131, 4.307, 20.118], [2.498, 2.579, 23.332], [2.929, 2.622, 18.052], [10.33, 4.328, 22.234], [7.897, 8.036, 19.728], [7.739, 6.082, 23.319], [2.498, 9.581, 23.333], [9.215, 9.58, 21.935], [2.683, 7.827, 19.942], [2.655, 0.707, 19.664], [6.49, 2.58, 21.729], [1.61, 2.559, 19.683], [5.268, 9.591, 18.056], [7.832, 0.71, 19.809], [7.738, 2.578, 23.318], [3.646, 7.831, 23.748], [5.077, 4.333, 22.213], [4.171, 4.232, 18.168], [6.905, 6.171, 19.63], [1.243, 2.575, 21.75], [3.961, 2.582, 21.933], [9.417, 7.961, 18.297], [4.127, 0.966, 18.238], [2.681, 4.269, 19.93], [5.076, 7.835, 22.21], [5.078, 0.833, 22.212], [2.819, 10.037, 12.439], [1.202, 7.832, 23.709], [8.885, 4.328, 23.75], [0.552, 5.591, 17.968], [10.332, 7.831, 22.234], [7.893, 4.427, 19.928], [5.458, 2.478, 18.106], [0.191, 9.744, 18.136], [1.202, 0.833, 23.709], [8.888, 0.828, 23.751], [0.241, 2.542, 18.181], [9.216, 6.081, 21.94], [3.645, 4.333, 23.747], [5.361, 7.848, 20.078], [5.593, 6.136, 16.186], [0.486, 2.564, 16.133], [3.942, 7.692, 12.602], [0.318, 7.67, 16.699], [7.943, 0.806, 13.88], [0.178, 2.142, 14.321], [8.231, 2.635, 18.308], [1.406, 0.859, 16.389], [3.13, 6.046, 18.185], [7.989, 8.485, 14.941], [9.246, 1.277, 16.409], [4.958, 9.597, 15.708], [1.272, 9.46, 16.223], [2.632, 9.155, 17.779], [0.117, 0.85, 20.123], [6.847, 6.178, 14.995], [9.693, 4.11, 16.36], [8.412, 10.279, 15.533], [7.258, 0.895, 12.175], [5.787, 6.381, 17.992], [1.896, 6.327, 14.914], [4.972, 9.432, 13.852], [0.114, 7.779, 19.935], [6.525, 0.032, 15.907], [2.338, 7.485, 13.677], [0.479, 5.749, 15.951]]}, "run_times": ["melt and quench of 2 cells with the learned potential PET-MAD, 64 runs (170 atoms): 2,696 to 5,265 s each on 4 vCPUs (AMD EPYC, Intel Xeon).", "r²SCAN relaxation, 128 runs (170 atoms): 122 to 1,030 s each on 16 vCPUs (AMD EPYC, Intel Xeon).", "HSE06 single point, 4 runs (170 atoms): 577 to 1,175 s each on 16 vCPUs (Intel Xeon)."]}